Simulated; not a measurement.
{"formula": "Cs3CuHg2F9", "space_group": "C2/m", "property": "magnetic ground state among collinear orders", "method": {"name": "r²SCAN+U (U = 3 eV on Cu)", "program": "dft", "known_error": "It can choose the wrong order, or give one to a crystal that really has none, and on three antiferromagnets of divalent Cu in our tests, r²SCAN with a U made the strongest coupling 1.3 to 1.9 times the measured one. Its competing phases and elements may have used any of our builds. Put on one zero, their energies agreed within 0.13 meV per atom in nine of ten, but about one magnetic run in fifty ended in another state."}, "notes": ["The moments are spins alone, and a site's is that within a sphere whose radius is about 0.4 of its atom's shortest bond.", "A label such as F4 counts that element's sites, in the structure's order.", "The values with spin–orbit coupling rest on a further run, with no atom moved and the spins started along c. All the others leave it out.", "In our tests on five chlorides and bromides, the gap in r²SCAN with a U was up to 1.5 eV too narrow. We have tested no fluoride, whose gap may be several eV too narrow.", "With a U, an order of the d orbitals can distort a crystal far more than it really does."], "caution": "Some of these results are doubtful; see the notes after them.", "structure": {"cell": {"a": 11.008, "b": 6.241, "c": 7.742, "beta": 91.28}, "sites": [["Cs", "2a", 0, 0, 0], ["Cs", "4i", 0.3298, 0, 0.6676], ["Cu", "2c", 0, 0, 0.5], ["Hg", "4i", 0.339, 0, 0.1812], ["F", "2b", 0, 0.5, 0], ["F", "4e", 0.25, 0.25, 0], ["F", "4i", 0.1753, 0, 0.3407], ["F", "8j", 0.0689, 0.2213, 0.6492]], "relaxed_in": "r²SCAN+U (U = 3 eV on Cu)", "starting_structure": "a calculated one from the Alexandria database"}, "values": {"magnetic_order": "antiferromagnetic", "kind_of_order_is_decided_in_this_method": true, "net_moment_μB_per_formula_unit": 0.0, "site_moments_μB": {"Cu": [0.79, -0.79], "F4": [0.04, -0.04]}, "with_spin_orbit": {"sizes_of_spin_moments_μB": {"Cu": 0.79}}, "without_it_on_the_same_k_points": {"sizes_of_spin_moments_μB": {"Cu": 0.79}}, "list_of_orders": [{"order": "the ground state's order (spins opposed in all of the Cu–Cu pairs at 6.24 Å, half at 6.33 Å and all at 7.74 Å)", "energy_meV_per_magnetic_atom": -2.5}, {"order": "spins opposed in all of the Cu–Cu pairs at 6.24 Å, half at 6.33 Å and none at 7.74 Å", "energy_meV_per_magnetic_atom": -2.4}, {"order": "spins opposed in none of the Cu–Cu pairs at 6.24 Å, none at 6.33 Å and all at 7.74 Å", "energy_meV_per_magnetic_atom": -0.4}, {"order": "parallel spins", "energy_meV_per_magnetic_atom": 0}]}, "ground_state": {"method": "r²SCAN+U", "program": "dft", "energy_above_hull_meV_per_atom": 13}, "notes_on_the_results": {"notes": ["By their coarse meshes of k-points, the list's energies can be several meV off.", "The crystal's relaxation began in space group P-3m1 with 15 atoms in the primitive cell, and didn't keep that symmetry.", "Spins are opposed in all of the Cu–Cu pairs at 6.24 Å and in half at 6.33 Å. The spins form alternating (1 1 −1) layers, 4.5 Å apart. With its spins parallel, the net moment is 1.00 μB per formula unit, which counts the spin outside the spheres too.", "This is the lowest state found from seven collinear starts. The list's distances and energies, per Cu, are from rougher runs with fewer k-points, on the structure relaxed from parallel spins. With the full k-points, and relaxed only where that promised a gain, this state lies 2.5 meV per Cu below parallel spins. Relaxing this order promised next to no gain, so its structure is the one to which the parallel start relaxed. The list leaves out further states, from +0.6 up.", "The electrons with a U may settle in several states, and this is the lowest that a search found in this cell. The orbitals with a U have less symmetry than the starting structure, and the atoms were free to follow. A run that starts from free atoms' orbitals, with high parallel spins, ends instead in a metal. That lies 27 meV per atom above the lowest state that a search of the orbitals finds, with both on a starting guess that a learned potential had relaxed and DFT hadn't."]}}